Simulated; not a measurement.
{"formula": "Cu6Zn2Ge", "space_group": "P-1", "property": "orbital make-up of the electronic states", "method": {"name": "r²SCAN, with Löwdin's projections of the states", "program": "our DFT code", "known_error": "In our tests on 61 crystals, our DFT code and VASP agreed within 0.05 eV on a centre and 1 point on a share nine times in ten, but another choice of orbitals often changes a share by 10 to 60% of itself, and typically moves a centre by 0.1 eV, or by 0.3 for an early metal's d and 0.7 for a metal's p."}, "notes": ["Our DFT code projects the states on free atoms' orbitals, made orthogonal by Löwdin's method, and our own script averages over energy, so counts and shares are approximate.", "A shell's centre is the mean energy of the middle 80% of its filled states, over all its element's atoms, and its marks are the means around their 10% and 90% points. Its count includes its share of the bonds, so a formally empty shell has one too.", "In our tests against measurement (in arXiv:1505.05245 and arXiv:2007.11150), r²SCAN put the d states of Zn and Cd 1.6 to 3.2 eV too high.", "Energies are from the Fermi level, and states are counted down to −12 eV, or −17 for Zn 3d, Ge 4s and Ge 4p. A shell may have gaps between its marks, so its centre is a mean and needn't be a level. Weight in a distant band can pull a mark far out, and the centre too.", "Densities of states are of both spins, and are converged to about 5%, except beside narrow peaks and in dips. Those at the Fermi level are averaged over about 0.1 eV, so beside a steep edge they take in its tail."], "caution": "Some of these results are doubtful; see the notes after them.", "structure": {"cell": {"a": 4.458, "b": 4.494, "c": 6.864, "alpha": 72.36, "beta": 70.96, "gamma": 59.96}, "sites": [["Cu", "2i", 0.1004, 0.785, 0.6652], ["Cu", "2i", 0.3319, 0.3334, 0.9992], ["Cu", "2i", 0.4388, 0.1127, 0.6657], ["Zn", "2i", 0.2382, 0.5434, 0.3407], ["Ge", "1a", 0, 0, 0]], "relaxed_in": "r²SCAN", "starting_structure": "a calculated one from the Alexandria database"}, "values": {"filled_shells": {"Cu 3d": {"electrons_per_atom": 9.8, "centre_eV": -3.41, "lower_mark_eV": -4.7, "upper_mark_eV": -2.3}, "Zn 3d": {"electrons_per_atom": 10.0, "centre_eV": -7.87, "lower_mark_eV": -8.2, "upper_mark_eV": -7.2}, "Ge 4s": {"electrons_per_atom": 1.6, "centre_eV": -9.28, "lower_mark_eV": -11.6, "upper_mark_eV": -1.9}, "Ge 4p": {"electrons_per_atom": 3.6, "centre_eV": -4.47, "lower_mark_eV": -7.8, "upper_mark_eV": -0.9}}, "states_at_the_fermi_level_per_eV_per_atom": 0.26, "mean_states_per_eV_per_atom_in_ranges_from_the_fermi_level": {"−1.5 to 0 eV": 0.31, "−0.3 to 0 eV": 0.26, "0 to 0.3 eV": 0.26, "0 to 1.5 eV": 0.24}, "shares_at_the_fermi_level_percent": {"Cu 3d": 20, "Ge 4p": 14, "Ge 4s": 3, "Zn 3d": 1, "the rest": 62}, "states_at_the_fermi_level_per_eV_per_atom_of_its_element": {"Cu 3d": 0.076, "Zn 3d": 0.007, "Ge 4s": 0.072, "Ge 4p": 0.33}}, "ground_state": {"method": "r²SCAN", "program": "our DFT code", "energy_above_hull_meV_per_atom": 44, "magnetic_order": "none"}, "notes_on_the_results": {"notes": ["Within 1.5 eV of the Fermi level the density of states, per eV and atom and averaged over about 0.1 eV, is highest (0.40) at the lower end of that range. Within 1.5 eV of the Fermi level it is lowest (0.22) at +0.90 eV.", "The rest of the states lies in shells that aren't named, such as most elements' outer s, or in no orbital, as between the atoms. At the Fermi level it is so large that the named shells are a poor description. Most metals' empty p shells aren't projected on, so their neighbours' counts and shares take in part of that weight."]}, "run_times": {"this_property": ["Our DFT code, r²SCAN single point with density of states (9 atoms, 486 k-points, 3,179-point k-mesh for the density of states): 78 s on 16 vCPUs (AMD EPYC)."]}}